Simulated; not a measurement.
{"formula": "BaGa2Ge2O8", "space_group": "P2_1/c", "property": "the electronic and static permittivities, Born charges and optical vibrations at Γ", "method": {"name": "the dielectric response, starting from the crystal as relaxed in B3LYP", "program": "our DFT code", "run_in": "B3LYP", "as_run": ["Our DFT code calculated the response to a field and the vibrations at Γ by perturbation theory in B3LYP, for the relaxed crystal. The force constants come from a coarser k-mesh than usual, and are corrected by the change that r²SCAN shows between the two."], "by_quantity": ["birefringence: B3LYP, of the electrons alone, at long wavelengths; in size", "refractive index: B3LYP, of the electrons alone, at long wavelengths"], "in_general": "Perturbation theory gives the electronic permittivity and, except in most magnets, the Born charges. Where it can't take the ground state's functional, another stands in. Harmonic vibrations give the ions' part. Against measurements, r²SCAN's electronic permittivity was typically 5% off (HSE06's 2%), at worst 31% high or 66% low, and the top frequency 3%. Across 120 crystals, r²SCAN's static permittivity was typically 4% off below 20, and 21% above. Our DFT code gives the electrons' response and force constants. A repeat uses VASP. Our own scripts take slopes where runs give only forces or Berry phases, impose symmetry and sum rules, find the modes, and apply Gonze and Lee's formulas."}, "notes": ["Our DFT code calculated the response to a field and the vibrations at Γ by perturbation theory in B3LYP, for the relaxed crystal. The force constants come from a coarser k-mesh than usual, and are corrected by the change that r²SCAN shows between the two."], "structure": {"cell": {"a": 8.878, "b": 10.056, "c": 9.52, "beta": 90.38}, "sites": [["Ba", "4e", 0.2501, 0.0853, 0.1067], ["Ga", "4e", 0.0695, 0.6929, 0.0626], ["Ga", "4e", 0.4327, 0.0808, 0.7256], ["Ge", "4e", 0.0631, 0.0842, 0.7325], ["Ge", "4e", 0.4391, 0.6972, 0.0657], ["O", "4e", 0.0072, 0.0744, 0.3069], ["O", "4e", 0.0555, 0.6343, 0.6289], ["O", "4e", 0.0613, 0.1939, 0.5901], ["O", "4e", 0.2446, 0.0855, 0.8088], ["O", "4e", 0.2602, 0.649, 0.0108], ["O", "4e", 0.4335, 0.1946, 0.5754], ["O", "4e", 0.4437, 0.6372, 0.6274], ["O", "4e", 0.4911, 0.0867, 0.3049]], "relaxed_in": "B3LYP", "starting_structure": "a measured one from the Crystallography Open Database"}, "values": {"electronic_permittivity": 2.74, "static_permittivity": 7.3, "refractive_index": 1.657, "birefringence": 0.023, "lowest_optical_vibration_at_Γ_in_cm⁻¹": 54, "highest_vibration_at_Γ_without_the_longitudinal_shift_in_cm⁻¹": 884, "highest_vibration_at_Γ_with_the_longitudinal_shift_in_cm⁻¹": 903}, "notes_on_the_results": {"notes": ["Electronic permittivity ε∞, with the ions held: 2.78 along b, and from 2.70 to 2.75 in the plane of a and c, with a mean of 2.74. Well below the gap and above the vibrations, the mean gives a refractive index of 1.657, and the birefringence is 0.023.", "Born charges in e, as means over directions, with their range over an element's sites: Ba +2.68, Ga +2.77 to +2.84, Ge +3.14 to +3.20, O −1.88 to −1.74.", "Static permittivity, with the ions free and the cell held: 7.03 along b, and from 7.39 to 7.54 in the plane of a and c, with a mean of 7.32. Of the 4.58 that the ions add to the mean, 0.50 comes from the vibration at 94 cm⁻¹ (kinetic energy 59% Ba, 16% Ga, 13% Ge and 12% O) and 0.50 from that at 75 cm⁻¹ (76% Ba and 12% O). The lowest vibration that adds 0.1 or more is at 54 cm⁻¹ (38% O, 28% Ge and 27% Ga), and adds 0.22. The polar vibrations' mean frequency, weighted by what each adds and taken over inverse squares, is 118 cm⁻¹.", "Optical vibrations at Γ, without the longitudinal shift, run from 54 to 884 cm⁻¹, and number 153. The lowest one's kinetic energy is 38% O, 28% Ge and 27% Ga, and the highest one's 91% O. With the field that a long polar wave brings, the highest frequency in any direction is 903 cm⁻¹."]}, "run_times": {"this_calculation": ["Our DFT code, B3LYP DFPT Γ-point phonons with their ground state (52 atoms, 4 k-points): 2.9 h on 32 vCPUs (Intel Xeon).", "Our DFT code, r²SCAN DFPT Γ-point phonons with their ground state, 2 runs (52 atoms): 3.2 min (4 k-points) and 6.0 min (16 k-points) on 16 vCPUs (Intel Xeon).", "Our DFT code, B3LYP single point (52 atoms, 4 k-points): 32 s on 16 vCPUs (AMD EPYC).", "Our DFT code, B3LYP DFPT permittivity and Born charges with their ground state (52 atoms, 4 k-points): 33 min on 32 vCPUs (Intel Xeon).", "Together these used 112 vCPU-hours."]}}